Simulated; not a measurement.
{"formula": "BaHI", "space_group": "P4/nmm", "property": "dielectric response", "method": {"name": "r²SCAN perturbation theory for the field, and r²SCAN+rVV10 finite displacements for the vibrations, at 0 K", "program": "dft", "known_error": "In our tests against measurements, in r²SCAN, electronic permittivities of main-group and closed-shell compounds were typically 4% too high (65 crystals), and static ones under 20 were 4% off (85, mostly measured at room temperature)."}, "notes": ["The indices and the reflectance, at normal incidence, hold well below the gap and above the vibrations, and the polarisability is by Clausius and Mossotti's relation. A single permittivity is a mean over directions, and the single index and the reflectance follow from the mean electronic permittivity. The principal indices are listed lowest first, and the birefringence is their spread.", "Tensors have x along a and y in the plane of a and b, and a Born tensor is that of the atom at its site's listed position, with a row for each direction of the field.", "The listed frequencies are harmonic, at Γ and transverse, with each degenerate set given once. Stability away from Γ wasn't calculated.", "The values leave out spin–orbit coupling.", "The remaining notes are on the crystal's structure and ground state.", "The gap in r²SCAN+rVV10 is typically 20 to 30% too narrow, by our tests."], "values": {"static_permittivity": 9.1, "electronic_permittivity": 4.23, "ionic_permittivity": 4.87, "refractive_index": 2.06, "principal_refractive_indices": [2.057, 2.058, 2.058], "birefringence": 0.001, "reflectance_below_the_gap": 0.12, "electronic_polarisability_Å3_per_formula_unit": 10.6, "static_permittivity_tensor": [[8.54, 0, 0], [0, 8.54, 0], [0, 0, 10.2]], "electronic_permittivity_tensor": [[4.24, 0, 0], [0, 4.24, 0], [0, 0, 4.23]], "born_charges_e": [{"site": "Ba", "mean": 2.47, "tensor": [[2.49, 0, 0], [0, 2.49, 0], [0, 0, 2.43]]}, {"site": "H", "mean": -1.14, "tensor": [[-1.18, 0, 0], [0, -1.18, 0], [0, 0, -1.07]]}, {"site": "I", "mean": -1.33, "tensor": [[-1.32, 0, 0], [0, -1.32, 0], [0, 0, -1.36]]}], "infrared_active_frequencies_cm-1": [73, 88, 695, 823], "permittivity_that_each_adds": [1.67, 1.76, 1.11, 0.33], "other_optical_frequencies_cm-1": [65, 74, 97, 102, 734, 734], "highest_polar_longitudinal_frequency_cm-1": 914}, "structure": {"origin_choice": 2, "cell": {"a": 4.713, "c": 7.689}, "sites": [["Ba", "2c", 0.25, 0.25, 0.1731], ["H", "2a", 0.75, 0.25, 0], ["I", "2c", 0.25, 0.25, 0.6591]], "relaxed_in": "r²SCAN+rVV10", "starting_structure": "a measured one from the Crystallography Open Database"}, "ground_state": {"method": "r²SCAN+rVV10", "program": "dft", "energy_above_hull_meV_per_atom": 0, "magnetic_order": "none"}, "notes_on_the_results": {"notes": ["Of the 4.87 that the ions add to the mean permittivity, 1.76 comes from the vibration at 88 cm⁻¹ (kinetic energy 52% I and 48% Ba), 1.67 from that at 73 cm⁻¹ (52% I and 48% Ba) and 1.11 from that at 695 cm⁻¹ (99% H). The polar vibrations' mean frequency, weighted by what each adds and taken over inverse squares, is 95 cm⁻¹.", "The lowest optical vibration's kinetic energy is 63% I and 37% Ba, and the highest one's 100% H.", "The structure's symmetry forbids piezoelectricity."]}, "run_times": {"this_property": ["r²SCAN+rVV10 finite-difference Γ-point phonons with their ground state (6 atoms, 75 k-points): 16 s on 16 vCPUs (AMD EPYC).", "r²SCAN DFPT permittivity and Born charges with their ground state (6 atoms, 75 k-points, further k-points of its own for the field's response): 18 s on 4 vCPUs (AMD EPYC).", "Together these used 5.5 vCPU-minutes."]}}